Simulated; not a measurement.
{"formula": "La2Rh5Ga4", "space_group": "Fmmm", "property": "electric field gradients and quadrupole couplings", "method": {"name": "r²SCAN", "program": "dft", "known_error": "In our tests on 74 crystals, 83 quadrupole couplings of various elements lay typically 10% from the measured ones, and within 25% four times in five, though small ones can be far off."}, "notes": ["The gradients are for atoms at rest. Vzz is the tensor's principal value of largest size. A coupling is the size of eQVzz/h, for the isotope's tabulated quadrupole moment Q (Stone, IAEA, INDC(NDS)-0833, 2021). A site's number counts its element's sites in the structure's order."], "caution": "Some of these results are doubtful; see the notes after them.", "values": {"sites": {"La": {"Vzz_1e21_V_per_m2": 11.2, "asymmetry": 0.87, "isotope": "139La", "quadrupole_coupling_size_MHz": 55.6, "highest_NQR_line_MHz": 10.9}, "Rh1": {"Vzz_1e21_V_per_m2": -4.36, "asymmetry": 0.43}, "Rh2": {"Vzz_1e21_V_per_m2": -8.24, "asymmetry": 0.24}, "Rh3": {"Vzz_1e21_V_per_m2": -11.0, "asymmetry": 0.5}, "Ga": {"Vzz_1e21_V_per_m2": -9.76, "asymmetry": 0.57, "Vzz_axis": "at 12° to its shortest bond (to Rh)", "isotope": "69Ga", "quadrupole_coupling_size_MHz": 40.4, "highest_NQR_line_MHz": 21.3}}}, "structure": {"cell": {"a": 5.783, "b": 9.692, "c": 14.59}, "sites": [["La", "8i", 0, 0, 0.3732], ["Rh", "4a", 0, 0, 0], ["Rh", "8e", 0.25, 0.25, 0], ["Rh", "8f", 0.25, 0.25, 0.25], ["Ga", "16m", 0, 0.1585, 0.1298]], "relaxed_in": "r²SCAN", "starting_structure": "a calculated one from the Alexandria database"}, "ground_state": {"method": "r²SCAN", "program": "dft", "energy_above_hull_meV_per_atom": 35, "magnetic_order": "none"}, "notes_on_the_results": {"notes": ["By Löwdin's projections, Ga's p orbital along the axis of Vzz holds 0.82 electrons, and the two across it 0.69 each on average. These counts move charge from anions to cations, so they compare only between sites with like neighbours, and to about 0.03 electron. In our tests an imbalance of under 0.2 electron followed the gradient poorly.", "At La, Rh1, Rh2 and Rh3, a coarser mesh of k-points may change the gradient by up to a quarter, or by 0.04 × 10²¹ V/m² where it is small.", "Where the asymmetry is near 1, Vzz's sign and axis say little."]}, "run_times": {"this_property": ["r²SCAN single point with electric field gradients (11 atoms, 980 k-points): 22 s on 16 vCPUs (AMD EPYC).", "r²SCAN single point with electric field gradients (11 atoms, 448 k-points): 42 s on 4 vCPUs (AMD EPYC).", "r²SCAN single point (11 atoms, 448 k-points): 60 s on 4 vCPUs (AMD EPYC).", "Together these used 13 vCPU-minutes."]}}